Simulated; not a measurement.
{"formula": "CaNi2", "space_group": "Fd-3m", "property": "plasma frequency and Fermi velocity", "method": {"name": "r²SCAN", "program": "The DFT code and BoltzTraP2 26.3.1", "known_error": "In our tests on 28 metals, its plasma frequencies missed the measured ones by 13% in the median and were mostly too high, most of all in the magnets Fe and FeSn, at 1.7 and 2.6 times the measured."}, "notes": ["BoltzTraP2 interpolated the bands from 84 irreducible k-points. The sums over the Fermi surface are at 300 K, without spin–orbit coupling. The plasma frequency is Drude's, unscreened. All electrons are taken to have one mean free path λ, which isn't calculated. Correlations that make electrons heavier are left out.", "These are the figures of the magnetic order that is given, and can change much with that order."], "caution": "The crystal's structure or ground state is in some doubt; see the notes after the results.", "structure": {"origin_choice": 2, "cell": {"a": 7.12}, "sites": [["Ca", "8a", 0.125, 0.125, 0.125], ["Ni", "16d", 0.5, 0.5, 0.5]], "relaxed_in": "r²SCAN", "starting_structure": "a calculated one from the Materials Project"}, "values": {"plasma_frequency_eV": 3.24, "rms_fermi_velocity_1e5_m_per_s": 2.88, "resistivity_times_mean_free_path_1e-16_ohm_m2": 14.9, "spin_polarisation_of_current_percent": 10}, "ground_state": {"method": "r²SCAN", "program": "dft", "energy_above_hull_meV_per_atom": 0, "magnetic_order": "ferromagnetic", "kind_of_order_is_decided_in_this_method": false}, "notes_on_the_results": {"notes": ["The mean plasma frequency is 2.40 eV for the majority spin and 2.17 eV for the minority spin, which add in squares. In these sums the two spins have 0.31 and 0.42 states per eV and atom, with root-mean-square velocities of 3.26 and 2.56 × 10⁵ m/s. With one relaxation time, the current's spin polarisation is 10%, in favour of the majority spin.", "The remaining notes are on the crystal's structure and ground state.", "The magnetic order is undecided, since the lowest states are too close to rank with confidence. DFT often gives a metal weak moments that the real one lacks, so this one's may not be real."]}, "run_times": {"this_property": ["r²SCAN single point with band energies, 2 runs (6 atoms, 1,024 k-points, spin-polarised): 18 s (bands at 35 k-points) and 20 s (bands at 84 k-points) on 4 vCPUs (AMD EPYC).", "r²SCAN single point with band energies (6 atoms, 1,024 k-points, bands at 320 k-points, spin-polarised): 23 s on 16 vCPUs (AMD EPYC).", "BoltzTraP2, band interpolation and Boltzmann transport, 2 runs (6 atoms, 12 bands): 5 s (35 irreducible k-points) and 5 s (84 irreducible k-points) on 4 vCPUs (AMD EPYC).", "Together these used 9.3 vCPU-minutes."]}}